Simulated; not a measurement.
{"formula": "MgAl2SiN4", "space_group": "I-42m", "property": "relaxed structure and formation energy", "method": {"name": "r²SCAN", "program": "dft", "known_error": "On compounds other than oxides and halides in our tests, it missed measured formation enthalpies by 0.06 eV per atom and volumes by 1.6% on average. Its competing phases and elements may have used any of our builds. Put on one zero, their energies agreed within 0.13 meV per atom in nine of ten, but about one magnetic run in fifty ended in another state."}, "notes": ["A learned potential took the relaxation's first steps, and DFT finished it. No distortion of lower symmetry was looked for, except any that an order of spins or orbitals brings, so the crystal may be unstable against one.", "The hull is built from a list of measured and predicted phases of these elements, in the same method. Most of those were relaxed by a learned potential and then loosely by DFT, which in a few left the potential's cell as it was.", "The formation energy is relative to hcp Mg, fcc Al, diamond Si and N₂ molecules.", "Our list of phases has no other structure of this formula, so none was compared.", "The gap in r²SCAN is typically 20 to 30% too narrow, by our tests."], "structure": {"cell": {"a": 4.466, "c": 8.417}, "sites": [["Mg", "2a", 0, 0, 0], ["Al", "4d", 0, 0.5, 0.25], ["Si", "2b", 0, 0, 0.5], ["N", "8i", 0.2211, 0.2211, 0.3737]], "relaxed_in": "r²SCAN", "before_relaxation": {"source": "a calculated one from the Alexandria database", "space_group": "I-42m", "cell": {"a": 4.502, "c": 8.468}, "sites": [["Mg", "2a", 0, 0, 0], ["Al", "4d", 0, 0.5, 0.25], ["Si", "2b", 0, 0, 0.5], ["N", "8i", 0.2207, 0.2207, 0.3736]]}}, "values": {"formation_energy_eV_per_atom": -1.457, "energy_above_hull_meV_per_atom": 43, "cohesive_energy_eV_per_atom": 5.55, "band_gap_eV": 3.81, "gap_is_direct": false, "least_direct_gap_eV": 4.04, "density_g_per_cm3": 3.21, "volume_Å3_per_atom": 10.49, "magnetic_order": "none", "dimensions_of_bonding": 3, "is_polar": false, "nearest_neighbours_Å": {"Si–N": 1.75, "Al–N": 1.9, "Mg–N": 2.06}, "neighbours": {"Mg": "4 N at 2.06 Å [MgN₄ tetrahedron, angles 105 to 118°]", "Al": "4 N at 1.90 Å [AlN₄ tetrahedron, angles 107 to 114°]", "Si": "4 N at 1.75 Å [SiN₄ tetrahedron, angles 105 to 112°]", "N": "1 Si at 1.75 Å, 2 Al at 1.90 Å and 1 Mg at 2.06 Å"}, "shortest_distances_of_other_pairs_Å": {"Mg–Al": 3.07, "Al–Si": 3.07, "Mg–Si": 3.16, "Al–Al": 3.16}, "lowest_mixture_of_other_formulas": [{"formula": "AlN", "space_group": "P6_3mc", "share_of_atoms": 0.5, "formation_energy_eV_per_atom": -1.631, "structure_is_from": "the Materials Project"}, {"formula": "MgSiN2", "space_group": "Pna2_1", "share_of_atoms": 0.5, "formation_energy_eV_per_atom": -1.369, "structure_is_from": "the Materials Project"}], "energy_above_that_mixture_meV_per_atom": 43}, "notes_on_the_results": {"notes": ["Through its 4 N, Mg shares corners with 8 Al and 4 Si. Through its 4 N, Al shares corners with 4 Mg, 4 Al (Al–N–Al 112°) and 4 Si. Through its 4 N, Si shares corners with 4 Mg and 8 Al.", "No moments survive from a start with parallel spins.", "The band gap is indirect, from the zone-boundary point k = (0.5, 0.5, 0) to Γ. The least direct gap lies at Γ. Here k is in the reciprocal axes of the conventional cell."]}, "run_times": {"relaxation_and_ground_state": ["The learned potential PET-MAD, first guess at the structure, which DFT may not use (8 atoms): 16 s on 4 vCPUs (Intel Xeon).", "r²SCAN single point, 2 runs (8 atoms): 6 s (5×5×5 k-mesh, spin-polarised) and 8 s (432 k-points) on 4 vCPUs (AMD EPYC).", "r²SCAN relaxation (8 atoms, 5×5×5 k-mesh, 4 steps): 6 s on 4 vCPUs (AMD EPYC).", "r²SCAN single point with band energies, 2 runs (8 atoms, 5×5×5 k-mesh): 4 s (bands at 24 k-points) and 5 s (bands at 70 k-points) on 4 vCPUs (AMD EPYC).", "Together these used 3.0 vCPU-minutes."]}}